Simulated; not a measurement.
{"formula": "Zr3Pd2Zn", "space_group": "P4mm", "property": "plasma frequency and Fermi velocity", "method": {"name": "r²SCAN", "program": "The DFT code and BoltzTraP2 26.3.1", "known_error": "In our tests on 28 metals, its plasma frequencies missed the measured ones by 13% in the median and were mostly too high, most of all in the magnets Fe and FeSn, at 1.7 and 2.6 times the measured."}, "notes": ["BoltzTraP2 interpolated the bands from 429 irreducible k-points. The sums over the Fermi surface are at 300 K, without spin–orbit coupling. The plasma frequency is Drude's, unscreened. All electrons are taken to have one mean free path λ, which isn't calculated. Correlations that make electrons heavier are left out.", "These are the figures of the magnetic order that is given, and can change much with that order."], "caution": "The crystal's structure or ground state is in some doubt; see the notes after the results.", "values": {"plasma_frequency_eV": 3.06, "rms_fermi_velocity_1e5_m_per_s": 3.36, "resistivity_times_mean_free_path_1e-16_ohm_m2": 19.8, "lowest_plasma_frequency_eV": 2.38, "highest_plasma_frequency_eV": 3.35, "resistivity_times_mean_free_path_along_best_axis_1e-16_ohm_m2": 16.5, "resistivity_times_mean_free_path_along_worst_axis_1e-16_ohm_m2": 33.0, "spin_polarisation_of_current_percent": -15}, "structure": {"cell": {"a": 3.303, "c": 10.188}, "sites": [["Zr", "1a", 0, 0, 0], ["Zr", "1a", 0, 0, 0.341], ["Zr", "1b", 0.5, 0.5, 0.5429], ["Pd", "1a", 0, 0, 0.7048], ["Pd", "1b", 0.5, 0.5, 0.1747], ["Zn", "1b", 0.5, 0.5, 0.8345]], "relaxed_in": "r²SCAN", "starting_structure": "a calculated one from the Open Quantum Materials Database"}, "ground_state": {"method": "r²SCAN", "program": "dft", "energy_above_hull_meV_per_atom": 56, "magnetic_order": "ferromagnetic", "kind_of_order_is_decided_in_this_method": false}, "notes_on_the_results": {"notes": ["The plasma frequency is 3.35 eV in the ab plane and 2.38 along c, with a root mean square of 3.06.", "The resistivity times λ is 16.5 × 10⁻¹⁶ Ω m² in the ab plane and 33.0 along c, with a harmonic mean of 19.8.", "The mean plasma frequency is 1.99 eV for the majority spin and 2.33 eV for the minority spin, which add in squares. In these sums the two spins have 0.22 and 0.37 states per eV and atom, with root-mean-square velocities of 3.56 and 3.23 × 10⁵ m/s. With one relaxation time, the current's spin polarisation is 15%, in favour of the minority spin.", "The remaining notes are on the crystal's structure and ground state.", "The magnetic order is undecided, since the lowest states are too close to rank with confidence. DFT often gives a metal weak moments that the real one lacks, so this one's may not be real."]}, "run_times": {"this_property": ["r²SCAN single point with band energies, 5 runs (6 atoms, 968 k-points, spin-polarised): from 15 s (bands at 72 k-points) to 31 s (bands at 429 k-points) on 16 vCPUs (AMD EPYC), summing to 2.1 min.", "BoltzTraP2, band interpolation and Boltzmann transport, 3 runs (6 atoms, 9 bands): from 4 s (72 irreducible k-points) to 5 s (429 irreducible k-points) on 4 vCPUs (Intel Xeon), summing to 14 s.", "Together these used 35 vCPU-minutes."]}}